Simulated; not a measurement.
{"material": "amorphous Sb₂₉Ge₂₈Si₆S₃₇", "family": "selector and phase-change alloys", "design": {"base": "S", "second": "Ge", "second_percent": 28, "third": "Si", "third_percent": 6, "fourth": "Sb", "fourth_percent": 29}, "nominal_atomic_percent": {"Ge": 28.0, "S": 37.0, "Sb": 29.0, "Si": 6.0}, "method": "A learned potential (a NEP) cooled 6 melts of about 100 atoms (starting temperature 1200 K) at 0.7 K/ps, under 0.3 GPa, and another, PET-MAD, annealed them. r²SCAN+rVV10 then relaxed each glass's atoms and volume at 0 K. The melts were cooled under a load, which was chosen to bring six trial glasses near their measured densities. So fast a quench leaves more disorder than a real glass has, and the composition may really crystallise or unmix. The cells were relaxed in r²SCAN+rVV10 at one k-point, without spin, first by VASP and then more tightly by our DFT code, which moved a cell's atoms by up to 0.55 Å. The density, the neighbours, the spectrum and HSE06's levels are our DFT code's, of the cells as it left them. The moduli, the formation energy and any dielectric constant are VASP's, of the cells as VASP had left them. A cell counts as relaxed if no force is over 0.15 eV/Å. A learned potential proposes how the ions follow a strain or a field, and directions in which it slides are pinned. That can leave one cell's modulus a fifth too high. The moduli are Voigt's averages, an upper bound. Neighbours are counted within 0.4 Å of the sum of their covalent radii but not across four-membered rings, and their means are over the atoms. The mean bond length averages each kind of bond's median. The formation energy is from the elements' crystals and molecules, whose runs had their own cutoff and k-meshes, with no correction. The electrons' responses are plain r²SCAN's. The spectrum is our DFT code's, of independent electrons on a 2×2×2 mesh, with the empty bands raised by HSE06's shift. Tauc's line is fitted where α is 100,000 to 400,000 per cm. The index is at 1550 nm, from that spectrum alone. The index leaves out the defects' absorption, below the Tauc gap or under 0.25 eV in r²SCAN. From that cut up to the foot of the range of Tauc's fit, or to 0.2 eV above the cut if that is higher, ε₂ is capped by a curve of Tauc's form, (1 − cut/E)², which is scaled to meet the spectrum there, so that ε₂ falls to zero with no step. That shape is a choice. The index's standard error holds the cut and the cap still. A nearly gapless cell's index can be a fifth from the others'. The gap between a cell's HSE06 levels is left out where its gap at Γ in r²SCAN+rVV10 is under 0.25 eV, as such a cell may have a lower state with spin. In plain r²SCAN the mean gap of the cells whose HSE06 gaps are given is 0.48 eV at Γ, but 0.27 eV on the spectrum's mesh, so a gap at Γ can overstate a cell's band gap.", "check_against_measurements": {"summary": "Against measurements on chalcogenide films and glasses, this method's mean error, and its root-mean-square error in a change, were: density 3% low and 4% (32 cases, and 1 with no value); Young's modulus 14% low and 20% (32 cases); index 7% high and 11% (18 cases); dielectric constant κ 4% high and 24% (8 cases, and 2 with no value); Tauc gap 22% low and 29% (27 cases). Over amorphous materials of all sorts, they were 1% high and 2% for 50 bond lengths, and 1% high and 13% for 53 coordination numbers. Between like materials the Tauc gap did no better than predicting no change. There were too few cases to judge dielectric constant κ. No formation energy or thermal conductivity was compared. The check didn't have the cap on the spectrum, or our DFT code's relaxation, spectra and levels, so the errors with those are untested.", "properties": {"density": {"bar": "met", "least_change_taken_as_resolved": "10%"}, "Young's modulus": {"bar": "missed, with an error in a change of 20%, against a bar of 13% and 44% for predicting no change", "least_change_taken_as_resolved": "22%"}, "refractive index": {"bar": "missed, with an error in a change of 11%, against a bar of 3.5% and 22% for predicting no change", "least_change_taken_as_resolved": "13%"}, "mean bond length": {"bar": "missed, with an error in a change of 2.7% among films, against a bar of 2% and 22% for predicting no change", "least_change_taken_as_resolved": "4%"}, "mean coordination number": {"bar": "missed, with an error in a change of 13% (15% among films), against a bar of 10% and 69% for predicting no change", "least_change_taken_as_resolved": "17%"}}, "failed": {"Tauc gap, between like materials": "an error in a change of 29%, against a bar of 9% and 24% for predicting no change"}}, "density_g_per_cm3": {"mean": 4.267, "standard_error": 0.016, "cells": 6}, "youngs_modulus_gpa": null, "refractive_index": {"mean": 3.749, "standard_error": 0.065, "cells": 6}, "tauc_gap_ev": {"mean": 0.676, "standard_error": 0.053, "cells": 6}, "mean_coordination": {"mean": 2.987, "standard_error": 0.006, "cells": 6}, "mean_bond_length_angstrom": {"mean": 2.488, "standard_error": 0.004, "cells": 6}, "formation_energy_ev_per_atom": {"mean": -0.142, "standard_error": 0.004, "cells": 6}, "reuss_lower_bound_on_youngs_modulus_gpa": null, "neighbours": {"Ge": {"Ge": {"number": 0.964, "median_distance_angstrom": 2.491}, "S": {"number": 1.601, "median_distance_angstrom": 2.294}, "Sb": {"number": 1.185, "median_distance_angstrom": 2.7}}, "S": {"Ge": {"number": 1.212, "median_distance_angstrom": 2.294}, "Sb": {"number": 0.252, "median_distance_angstrom": 2.5}, "Si": {"number": 0.64, "median_distance_angstrom": 2.134}}, "Sb": {"Ge": {"number": 1.144, "median_distance_angstrom": 2.7}, "S": {"number": 0.322, "median_distance_angstrom": 2.5}, "Sb": {"number": 1.69, "median_distance_angstrom": 2.892}}, "Si": {"Ge": {"number": 0.028, "median_distance_angstrom": 2.45}, "S": {"number": 3.944, "median_distance_angstrom": 2.134}, "Sb": {"number": 0.028, "median_distance_angstrom": 2.644}}}, "spectrum": {"note": "Near and below the gap it includes the defect states that so fast a quench leaves. There one cell's transition can dominate, and so coarse a mesh can exaggerate it.", "photon_energy_ev": [0.2, 0.7, 1.2, 1.7, 2.2, 2.7, 3.2, 3.7], "epsilon_2": [0.0, 2.777, 4.485, 6.66, 8.947, 10.721, 11.517, 11.874]}, "each_cells_hse06_gap_between_levels_at_gamma_ev": [0.837, null, 0.704, 0.84, 0.538, 0.626], "hse06_shift_of_the_spectrum_ev": 0.295, "each_cells_refractive_index": [3.851, 3.708, 3.599, 3.817, 3.96, 3.54], "notes_on_the_results": {"why_null": "Values of youngs_modulus_gpa and reuss_lower_bound_on_youngs_modulus_gpa that aren't known to be sound are left out.", "remarks": ["Cell 1 gave no response to a field. As VASP had left it, its ε∞ was very uneven or far too large, as a level in the gap can make it, and is left out.", "Cell 2 gave no response to a field. As VASP had left it, its gap in r²SCAN is under 0.25 eV, which is too narrow for a finite field.", "Cell 3 gave no response to a field. As VASP had left it, its gap in r²SCAN is under 0.25 eV on the spectrum's finer mesh, which is too narrow for a finite field, and its response is left out.", "Cell 4 gave no response to a field. As VASP had left it, its ε∞ was very uneven or far too large, as a level in the gap can make it, and is left out.", "HSE06's highest filled and lowest empty levels at Γ may be a defect's.", "HSE06's shift is how much further apart it puts the six levels on each side of the gap, on average, than r²SCAN does.", "Tauc's line is fitted to the cells' mean r²SCAN spectrum of independent electrons, raised by HSE06's shift, where α is 100,000 to 400,000 cm⁻¹.", "The cells that have a spectrum have a mean density of 4.267 g/cm³.", "These cells' mean spectrum absorbs at the index's wavelength (α is about 40,000 cm⁻¹, before any cap), so that figure is the real part.", "The index depends on the place and the shape of its cut. With a linear ramp from 0.2 eV below the cut to 0.2 eV above it, in place of the cap, it would be 3.890."]}, "run_times": ["melt and quench on a learned NEP in LAMMPS, and an anneal on PET-MAD-S 1.6, 6 runs (97 to 103 atoms): 928 to 1,022 s each on 4 vCPUs (AMD EPYC).", "r²SCAN+rVV10 relaxation in our DFT code, 6 runs (97 to 103 atoms): 129 to 411 s each on 8 vCPUs (Intel Xeon).", "r²SCAN optical spectrum and HSE06 levels in our DFT code, 6 runs (97 to 103 atoms): 77 to 91 s each on 16 vCPUs (AMD EPYC)."]}